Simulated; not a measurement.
{"formula": "Tl3Bi3ZrTe8", "space_group": "R-3m", "property": "Bader charges", "method": {"name": "r²SCAN+rVV10, with Bader's analysis of the density", "program": "our DFT code", "known_error": "In our tests on over 100 crystals, our DFT code's and VASP's mean charges of an element differed by 0.01 e in the median, and by about 0.3 e at most, in perchlorates, where our DFT code's match a calculation with all the electrons."}, "notes": ["Sites are numbered by element in the order of the structure's list, and are given only where an element's atoms differ by 0.05 e or more.", "A Bader charge is not an oxidation state: in a salt it's usually smaller, and in an alloy it also counts how the atoms share the space.", "Our own script averages the atoms' charges, and gives any maximum of the density on a bond between two like atoms of a non-metal or metalloid to those atoms.", "The values leave out spin–orbit coupling.", "The remaining notes are on the crystal's structure and ground state.", "The ground state's two gaps alone don't show whether spin–orbit coupling has inverted the bands.", "Without spin–orbit coupling, the gap in r²SCAN+rVV10 of a compound of Pb, Bi or Po can be far wider than the real one, as it is in PbTe and Bi₂Te₃.", "With spin–orbit coupling a gap in r²SCAN+rVV10 is usually too narrow, unless the bands are inverted, so it needn't be nearer the real one than the gap without."], "structure": {"cell": {"a": 8.841, "c": 23.801}, "sites": [["Tl", "9d", 0.5, 0, 0.5], ["Bi", "9e", 0.5, 0, 0], ["Zr", "3a", 0, 0, 0], ["Te", "6c", 0, 0, 0.2574], ["Te", "18h", 0.1581, 0.8419, 0.0717]], "relaxed_in": "r²SCAN+rVV10", "starting_structure": "a calculated one from the Alexandria database"}, "values": {"mean_charges_e": {"Tl": 0.47, "Bi": 0.84, "Zr": 1.84, "Te": -0.72}, "charges_of_unlike_sites_e": {"Te1": -0.62, "Te2": -0.75}, "mean_basin_volumes_Å3": {"Tl": 31.5, "Bi": 26.6, "Zr": 15.8, "Te": 42.2}}, "ground_state": {"method": "r²SCAN+rVV10", "program": "our DFT code", "energy_above_hull_meV_per_atom": 29, "magnetic_order": "none"}, "run_times": {"this_property": ["Our DFT code, r²SCAN+rVV10 single point with Bader charges (15 atoms, 108 k-points): 19 s on 16 vCPUs (Intel Xeon)."]}}